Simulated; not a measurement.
{"material": "amorphous SiO₂/largely crystalline HfO₂ with an oxide layer of 50% Sr and 50% V", "family": "dipole layers between amorphous silica and largely crystalline hafnia", "design": {"dopant": "V", "codopant": "Sr", "share": 50}, "added_cations_1e14_per_cm2": {"Sr": 3.63, "V": 3.63}, "method": "Learned potentials made this structure. NEP89 quenched the two films, and PET-MAD relaxed them, and then, with every mass set to 25 u, melted the middle of the stack at 5000 K, held it at 3200 K for 4.5 ps, cooled it to 1400 K in 9 ps and then to 100 K, and relaxed it. r²SCAN at 500 eV (PAW, Γ point, dipole correction) then relaxed it for up to 12 steps, towards 0.12 eV/Å. Atoms tagged 0 stayed where the potentials put them, and those tagged 2 moved as one body. The undoped stacks' and crystalline oxides' values were calculated beforehand in the DFT code, with the same PAW files. A threshold shift is the vacuum step of a blank, which is the same stack with a layer of HfO₂, less this stack's.", "check_against_measurements": "This method missed its check: for six elements, differences between mean shifts were 0.32 V off, where 0.25 was allowed and predicting no change gives 0.44. That supports a large change's direction, and not its size. The other quantities are unchecked. Measured with Sr alone, in other stacks: the most negative of five caps of unknown dose (Kirsch et al., Applied Physics Letters, 2008), whose shifts were 0.25 to 0.6 V in size (Sivasubramani et al., VLSI Symposium 2007). No measured shift was compared for V.", "limits": "There is no silicon channel, gate metal or fixed charge, and the layer was put at the interface by hand. The potentials have no explicit long-range electrostatics. PET-MAD's energies favour large dipoles more than r²SCAN's do, so it probably exaggerates differences between layers. The slab's free faces can set its gap. The melt's height is fixed by an assumed volume for each oxide, which the added thickness mostly repeats.", "note": "This is one small glass. Its step scatters from glass to glass by 0.6 to 1.2 V, depending on the layer, so only the mean of many is a prediction. A state's shares are as the DFT code divides it among the atoms, and another division would give other shares.", "zero_of_the_shifts": "The blank only adds HfO₂ to HfO₂, which should shift nothing, yet its vacuum step lies 0.26 ± 0.05 V from that of the stack with no layer, for an unknown cause. So the zero of these shifts is unsure by about that much, and those from the blank were mostly more negative than the measured ones.", "threshold_shift_of_all_cells_V": {"mean": -0.648, "standard_error": 0.08, "cells": 126, "mean_from_the_stack_with_no_layer": -0.387}, "r2SCAN": {"vacuum_step_hafnia_less_silica_eV": 0.448, "slab_gap_eV": 2.281, "highest_filled_state_shares": {"Si": 0.0, "O": 0.95, "Hf": 0.04, "V": 0.0, "Sr": 0.0}, "lowest_empty_state_shares": {"Si": 0.0, "O": 0.25, "Hf": 0.03, "V": 0.72, "Sr": 0.0}, "threshold_shift_V": -1.852, "largest_force_left_eV_per_angstrom": 0.098, "dopants": {"Sr": {"effective_coordination_number": 5.15, "oxygen_bond_angstrom": 2.527, "share_of_its_oxygens_on_Si": 0.3, "share_of_its_oxygens_on_Hf": 0.55}, "V": {"effective_coordination_number": 3.72, "oxygen_bond_angstrom": 1.706, "share_of_its_oxygens_on_Si": 0.31, "share_of_its_oxygens_on_Hf": 0.44}}, "Si_O_Si_bridges": 44, "oxygens_on_one_Si": 8, "O_O_bonds": 0}, "structure_from_the_learned_potentials": {"cell_angstrom": [10.5, 10.5, 29.0], "elements": "Si O Si O O Si Si O Si O O O O Si O Si O O O O Si O Si O O Si Si Si O O O O Si O O Si O O O Si O O O Si O Si O O O O O O O Si Si O O O O O O O Si Si Si O Si O O Si O O O Hf O O O Hf Hf O Hf O O O O O O O O O O Hf O O O Hf O O O Hf O O O O O Hf O O O Hf O Hf O Hf Hf O Hf O O O O O Hf Hf O Hf Hf O O O Hf O Hf Hf O O Hf O O O Hf O Hf Hf O O V O O O V O O O V O Sr O O O Sr V O Sr O Sr", "tags": "0000110001101111111110100001111010101101010011010100110011100000000011001221112122121221222111111121221122212212212212111222111122122112212221111111111111111111111111", "positions_angstrom": [[4.75, 7.036, 8.479], [2.42, 5.132, 5.733], [0.911, 1.338, 5.998], [9.968, 1.146, 5.229], [8.426, 0.474, 11.728], [7.548, 5.79, 9.16], [4.015, 5.354, 6.111], [6.361, 6.863, 8.689], [9.177, 10.267, 5.662], [10.499, 8.408, 9.904], [5.853, 0.444, 11.688], [8.077, 5.046, 7.832], [0.98, 4.533, 12.429], [4.43, 0.339, 10.908], [6.839, 4.742, 10.214], [0.564, 8.622, 11.444], [2.651, 4.65, 10.439], [10.118, 7.897, 12.508], [4.576, 0.947, 9.391], [2.324, 8.63, 9.063], [1.526, 4.674, 9.254], [4.184, 5.686, 7.72], [3.176, 8.224, 10.382], [8.884, 2.545, 7.944], [4.571, 6.675, 5.323], [6.017, 2.934, 6.086], [1.333, 4.062, 6.327], [7.112, 1.296, 11.213], [2.08, 8.076, 11.557], [9.492, 9.544, 17.913], [4.334, 9.251, 10.735], [9.097, 10.41, 7.302], [10.353, 3.856, 11.514], [2.568, 8.235, 5.342], [3.414, 3.434, 12.687], [8.727, 3.839, 6.971], [0.48, 10.201, 11.794], [7.114, 1.139, 9.562], [7.56, 3.459, 5.881], [10.03, 7.654, 14.128], [10.188, 4.301, 6.333], [8.935, 4.49, 11.887], [1.618, 2.688, 5.492], [0.97, 7.788, 8.695], [1.175, 6.214, 8.874], [9.973, 0.838, 11.306], [4.386, 8.223, 7.419], [10.355, 2.268, 11.861], [6.209, 0.022, 7.338], [9.877, 0.737, 9.702], [0.701, 8.116, 7.16], [10.209, 9.089, 5.142], [0.196, 4.009, 9.932], [2.587, 4.694, 12.098], [6.171, 10.5, 5.708], [0.667, 1.459, 7.598], [8.635, 6.644, 9.878], [7.022, 2.755, 11.83], [4.068, 6.966, 9.935], [5.818, 1.536, 5.246], [7.659, 10.104, 5.132], [1.819, 3.884, 7.848], [4.148, 8.184, 5.796], [5.887, 1.155, 8.448], [1.2, 8.951, 5.856], [4.926, 4.071, 5.693], [9.696, 1.158, 8.188], [5.078, 9.391, 5.207], [6.654, 5.13, 12.945], [7.34, 4.343, 11.697], [1.77, 10.483, 5.868], [5.759, 2.565, 7.657], [1.723, 9.401, 18.166], [4.257, 2.464, 23.444], [0.257, 9.468, 21.855], [6.579, 4.228, 20.205], [4.826, 1.585, 14.223], [5.27, 9.382, 19.649], [6.923, 7.714, 22.341], [7.916, 7.344, 17.371], [4.259, 5.963, 23.443], [3.114, 0.715, 23.866], [6.648, 0.831, 20.228], [5.556, 7.713, 23.813], [8.77, 6.595, 14.286], [0.259, 5.966, 21.855], [5.507, 9.467, 21.857], [6.206, 7.358, 14.944], [0.304, 4.214, 23.81], [8.033, 2.464, 22.052], [8.035, 5.965, 22.05], [2.615, 4.127, 18.086], [1.264, 6.247, 18.105], [9.578, 9.004, 14.901], [9.5, 0.59, 19.916], [5.082, 5.756, 19.801], [4.05, 2.828, 17.645], [1.477, 0.711, 20.253], [8.363, 4.214, 23.863], [0.202, 6.098, 19.761], [5.504, 2.466, 21.857], [3.115, 7.715, 23.865], [3.953, 4.056, 19.901], [4.103, 7.688, 20.054], [0.254, 2.463, 21.852], [9.508, 2.463, 23.44], [3.112, 4.215, 23.868], [1.467, 7.769, 20.211], [5.554, 4.213, 23.813], [9.511, 9.463, 23.444], [4.232, 0.539, 19.299], [9.508, 5.963, 23.44], [0.307, 0.715, 23.812], [2.708, 5.966, 14.995], [1.672, 4.215, 22.339], [2.785, 9.465, 22.053], [0.373, 9.559, 19.656], [5.507, 5.964, 21.856], [4.722, 8.524, 17.825], [6.776, 7.586, 20.043], [1.176, 4.258, 20.114], [8.365, 0.716, 23.868], [4.259, 9.465, 23.442], [6.922, 0.714, 22.342], [1.964, 4.548, 16.152], [7.982, 0.938, 18.628], [5.196, 6.816, 16.666], [3.217, 7.464, 16.184], [2.782, 2.465, 22.054], [2.786, 5.963, 22.053], [5.099, 2.342, 19.577], [5.555, 0.716, 23.814], [1.671, 0.714, 22.338], [2.769, 7.715, 18.389], [7.084, 7.825, 12.471], [8.034, 9.465, 22.059], [1.674, 7.714, 22.339], [0.286, 0.646, 16.18], [8.365, 7.712, 23.867], [0.306, 7.716, 23.811], [6.921, 4.214, 22.339], [9.206, 5.38, 18.772], [7.676, 4.216, 18.336], [0.28, 2.32, 19.74], [0.774, 6.88, 14.76], [6.555, 2.385, 18.158], [9.497, 10.198, 16.265], [7.017, 9.58, 18.512], [9.064, 2.713, 18.751], [3.063, 5.933, 12.979], [7.996, 8.118, 18.784], [2.231, 1.483, 14.436], [6.163, 5.643, 18.069], [9.466, 7.887, 19.759], [3.42, 1.804, 13.387], [3.787, 5.908, 18.166], [2.692, 0.804, 16.975], [7.887, 4.226, 16.415], [8.151, 0.725, 16.471], [4.571, 5.307, 15.513], [7.793, 8.676, 10.311], [7.111, 6.734, 13.666], [1.373, 2.536, 18.125], [5.808, 3.196, 15.772], [3.243, 0.867, 11.814], [10.026, 5.309, 16.318]]}, "structure_after_r2SCAN": {"cell_angstrom": [10.5, 10.5, 29.0], "elements": "Si O Si O O Si Si O Si O O O O Si O Si O O O O Si O Si O O Si Si Si O O O O Si O O Si O O O Si O O O Si O Si O O O O O O O Si Si O O O O O O O Si Si Si O Si O O Si O O O Hf O O O Hf Hf O Hf O O O O O O O O O O Hf O O O Hf O O O Hf O O O O O Hf O O O Hf O Hf O Hf Hf O Hf O O O O O Hf Hf O Hf Hf O O O Hf O Hf Hf O O Hf O O O Hf O Hf Hf O O V O O O V O O O V O Sr O O O Sr V O Sr O Sr", "tags": "0000110001101111111110100001111010101101010011010100110011100000000011001221112122121221222111111121221122212212212212111222111122122112212221111111111111111111111111", "positions_angstrom": [[4.75, 7.036, 8.479], [2.42, 5.132, 5.733], [0.911, 1.338, 5.998], [9.968, 1.146, 5.229], [8.293, 0.439, 11.735], [7.578, 5.824, 9.141], [4.015, 5.354, 6.111], [6.361, 6.863, 8.689], [9.177, 10.267, 5.662], [10.516, 8.49, 9.838], [5.653, 0.689, 11.743], [8.077, 5.046, 7.832], [1.007, 4.44, 12.373], [4.318, 0.423, 10.857], [6.895, 4.773, 10.185], [0.528, 8.661, 11.402], [2.66, 4.579, 10.361], [10.061, 7.793, 12.313], [4.532, 0.979, 9.328], [2.345, 8.614, 9.026], [1.496, 4.667, 9.24], [4.184, 5.686, 7.72], [3.189, 8.276, 10.372], [8.884, 2.545, 7.944], [4.571, 6.675, 5.323], [6.017, 2.934, 6.086], [1.333, 4.062, 6.327], [7.019, 1.332, 11.245], [2.074, 8.219, 11.534], [9.413, 9.272, 17.423], [4.343, 9.325, 10.694], [9.097, 10.41, 7.302], [10.3, 3.877, 11.488], [2.568, 8.235, 5.342], [3.484, 3.473, 12.655], [8.727, 3.839, 6.971], [0.349, 10.213, 11.822], [7.059, 1.117, 9.594], [7.56, 3.459, 5.881], [9.854, 7.654, 13.938], [10.188, 4.301, 6.333], [8.935, 4.603, 11.907], [1.618, 2.688, 5.492], [0.97, 7.788, 8.695], [1.173, 6.216, 8.877], [9.835, 0.831, 11.319], [4.386, 8.223, 7.419], [10.154, 2.297, 11.797], [6.209, 0.022, 7.338], [9.78, 0.702, 9.702], [0.701, 8.116, 7.16], [10.209, 9.089, 5.142], [0.149, 4.03, 9.904], [2.6, 4.678, 12.007], [6.171, 10.5, 5.708], [0.667, 1.459, 7.598], [8.711, 6.705, 9.735], [7.081, 2.805, 11.818], [4.071, 7.0, 9.939], [5.818, 1.536, 5.246], [7.659, 10.104, 5.132], [1.819, 3.884, 7.848], [4.148, 8.184, 5.796], [5.887, 1.155, 8.448], [1.2, 8.951, 5.856], [4.926, 4.071, 5.693], [9.696, 1.158, 8.188], [5.078, 9.391, 5.207], [6.528, 5.19, 12.839], [7.342, 4.4, 11.689], [1.77, 10.483, 5.868], [5.759, 2.565, 7.657], [1.573, 9.561, 17.824], [3.998, 2.62, 23.048], [-0.002, 9.624, 21.46], [6.33, 4.379, 19.806], [4.119, 1.434, 14.461], [5.056, 9.601, 19.286], [6.664, 7.87, 21.945], [7.347, 7.576, 16.948], [4.001, 6.119, 23.047], [2.855, 0.871, 23.47], [6.383, 1.031, 19.838], [5.297, 7.869, 23.417], [8.541, 6.678, 14.11], [0.0, 6.122, 21.459], [5.248, 9.623, 21.461], [5.994, 7.703, 14.515], [0.045, 4.37, 23.414], [7.774, 2.62, 21.656], [7.776, 6.12, 21.654], [2.367, 4.359, 17.858], [1.124, 6.294, 17.759], [9.439, 9.101, 14.51], [9.315, 0.684, 19.256], [4.87, 5.948, 19.426], [3.78, 3.013, 17.407], [1.223, 0.865, 19.846], [8.104, 4.37, 23.467], [-0.06, 6.246, 19.349], [5.246, 2.621, 21.461], [2.856, 7.871, 23.469], [3.687, 4.292, 19.6], [3.879, 7.885, 19.678], [-0.005, 2.619, 21.457], [9.25, 2.619, 23.044], [2.854, 4.371, 23.472], [1.223, 7.877, 19.799], [5.296, 4.369, 23.417], [9.252, 9.619, 23.048], [3.995, 0.733, 18.954], [9.249, 6.119, 23.045], [0.048, 0.871, 23.416], [2.611, 6.144, 14.749], [1.413, 4.37, 21.944], [2.526, 9.621, 21.657], [0.166, 9.661, 19.245], [5.248, 6.12, 21.46], [4.567, 8.761, 17.482], [6.538, 7.701, 19.65], [0.927, 4.403, 19.736], [8.107, 0.872, 23.472], [4.0, 9.621, 23.046], [6.663, 0.87, 21.946], [1.964, 4.643, 15.802], [7.674, 1.215, 18.234], [5.122, 7.101, 16.343], [3.07, 7.695, 15.856], [2.523, 2.621, 21.659], [2.527, 6.119, 21.657], [4.845, 2.568, 19.232], [5.296, 0.872, 23.419], [1.413, 0.87, 21.942], [2.582, 7.865, 18.017], [7.038, 7.828, 12.092], [7.775, 9.621, 21.664], [1.415, 7.87, 21.943], [0.168, 0.616, 15.941], [8.106, 7.868, 23.471], [0.047, 7.872, 23.416], [6.662, 4.37, 21.943], [9.011, 5.62, 18.177], [7.446, 4.433, 17.919], [0.036, 2.454, 19.339], [0.579, 6.866, 14.582], [6.268, 2.611, 17.748], [9.357, 10.188, 15.957], [6.92, 9.762, 18.268], [8.735, 2.957, 18.586], [3.003, 6.028, 12.725], [7.743, 8.235, 18.402], [1.601, 1.8, 13.922], [5.945, 5.778, 17.691], [9.198, 7.986, 19.436], [3.046, 1.841, 13.253], [3.63, 6.094, 17.772], [2.523, 1.007, 16.693], [7.677, 4.228, 16.01], [8.012, 0.734, 16.227], [4.523, 5.603, 15.157], [7.89, 8.77, 10.05], [6.927, 6.879, 13.406], [1.022, 2.828, 17.672], [5.444, 3.392, 15.451], [3.031, 0.921, 11.641], [9.982, 4.966, 15.885]]}, "run_times": ["melt and quench of 2 cells with the learned potential PET-MAD, 64 runs (166 atoms): 2,007 to 5,670 s each on 4 vCPUs (AMD EPYC, Intel Xeon).", "r²SCAN relaxation, 128 runs (166 atoms): 115 to 1,144 s each on 16 vCPUs (AMD EPYC, Intel Xeon).", "HSE06 single point, 4 runs (166 atoms): 723 to 1,045 s each on 16 vCPUs (AMD EPYC, Intel Xeon)."]}